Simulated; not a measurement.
{"formula": "BaLa2Cr2O7", "space_group": "I4/mmm", "property": "magnetic ordering temperature, exchange couplings and magnons", "method": {"name": "r²SCAN linear response, with a classical Monte Carlo", "program": "The DFT code and UppASD 6.0.2"}, "notes": ["The spins are turned slightly, with all the electrons free to relax, and the energy is mapped on E = −Σ J e·e over pairs of unit vectors, so a positive J favours parallel spins.", "The response leaves out the U with which the crystal was relaxed.", "The Curie–Weiss temperature is much rougher than an ordering temperature, and can have the wrong sign where couplings compete.", "A coupling's neighbours are the number of such pairs that an atom of its first site has, on average.", "With the same couplings, quantum spins S would have mean-field and Curie–Weiss temperatures (S + 1)/S times as large as these classical ones.", "The remaining notes are on the crystal's structure and ground state.", "In our tests on oxides, the gap in r²SCAN with a U missed measured ones by 0.5 eV on average, and was about as often too wide as too narrow.", "r²SCAN+U can choose the wrong magnetic order, or give one to a crystal that really has none."], "caution": "Some of these results are doubtful; see the notes after them.", "structure": {"cell": {"a": 3.937, "c": 20.3}, "sites": [["Ba", "2a", 0, 0, 0], ["La", "4e", 0, 0, 0.1809], ["Cr", "4e", 0, 0, 0.402], ["O", "2b", 0, 0, 0.5], ["O", "4e", 0, 0, 0.298], ["O", "8g", 0, 0.5, 0.1053]], "relaxed_in": "r²SCAN+U (U = 1 eV on Cr)", "starting_structure": "a guess, made by putting other elements into another crystal's structure, and relaxing or resizing it with learned potentials"}, "values": {"neel_temperature_K": 167, "mean_field_temperature_K": 352, "curie_weiss_temperature_K": -370, "model_keeps_the_order": true, "magnon_bandwidth_meV": 61, "fastest_magnon_speed_km_per_s": 22, "mean_spins_with_what_they_induce_μB": {"Cr": 2.92}, "chief_couplings": [{"pair": "Cr–Cr", "distance_Å": 3.94, "neighbours": 4, "spins": "opposed", "J_meV": -15.4}, {"pair": "Cr–Cr", "distance_Å": 3.98, "neighbours": 1, "spins": "opposed", "J_meV": -31.7}, {"pair": "Cr–Cr", "distance_Å": 5.6, "neighbours": 4, "spins": "parallel", "J_meV": -0.7}, {"pair": "Cr–Cr", "distance_Å": 6.77, "neighbours": 4, "spins": "half opposed", "J_meV": 0.06}]}, "ground_state": {"method": "r²SCAN+U", "program": "dft", "energy_above_hull_meV_per_atom": 0, "magnetic_order": "antiferromagnetic"}, "notes_on_the_results": {"notes": ["In this calculation it is an insulator.", "All of one atom's couplings add up to: Cr +90.9 meV. In such a sum each counts as positive where it favours this order. The model fades them out between 7 and 14 Å, and each sum is of the faded ones, though the chief couplings are given whole. In the model, parallel spins lie 93 meV per spin above this order, with the structure held.", "In the model this order is stable against every small turn, so no spiral, canting or other order lies lower.", "In one direction its order has next to no stiffness, since its layers or chains are hardly coupled or since couplings cancel, and a lone layer or chain of such spins never quite orders. So the Monte Carlo's figure is only an estimate: the temperature at which the order spreads across the finite sample that was simulated, or across one of its layers. Whether and where the real crystal orders would depend on its anisotropy and on quantum fluctuations, which are left out.", "The magnons are from linear spin-wave theory without anisotropy. The long waves' speed in the slowest direction couldn't be settled.", "The response is on a k-mesh of 72 points, with a smearing of 0.05 eV.", "For Cr, Mn, Fe and Ni, r²SCAN's couplings are usually too strong (judging by Alaei et al., arXiv:2504.15764). Classical spins order too low, which partly hides that in the temperature."]}, "run_times": {"this_property": ["r²SCAN single point (24 atoms, 48 k-points, spin-polarised, light settings): 24 s on 4 vCPUs (AMD EPYC).", "r²SCAN single point with exchange couplings (24 atoms, 72 k-points, spin-polarised): 3.9 min on 16 vCPUs (Intel Xeon).", "UppASD, classical Heisenberg Monte Carlo temperature scan with the model's ground state and spin waves (4 spins and 274 couplings per cell, supercells of some thousands of spins): 3.2 min on 2 vCPUs (AMD EPYC).", "Together these used 70 vCPU-minutes."]}}